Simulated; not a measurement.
{"formula": "CaZn2As2", "space_group": "P-3m1", "property": "band gap", "method": {"name": "HSE06, without phonons or spin–orbit coupling, but for the values that name the coupling", "program": "dft", "known_error": "In our tests on 150 semiconductors to which it gave 1 to 4 eV, HSE06 missed the measured gap by 0.3 eV on average, and was up to about 1 eV too narrow in ionic ones."}, "notes": ["In our tests on 16 gaps under 4 eV, HSE06 with the coupling was 0.2 eV narrower than measured on average, and it can be 1 eV narrower in an ionic crystal."], "values": {"band_gap_eV": 1.29, "gap_type": "direct", "valence_top_at": "Γ", "conduction_bottom_at": "Γ", "least_direct_gap_eV": 1.29, "band_gap_with_spin_orbit_eV": 1.2}, "structure": {"cell": {"a": 4.146, "c": 6.988}, "sites": [["Ca", "1a", 0, 0, 0], ["Zn", "2d", "1/3", "2/3", 0.3692], ["As", "2d", "1/3", "2/3", 0.7404]], "relaxed_in": "r²SCAN", "starting_structure": "a measured one from the Crystallography Open Database"}, "ground_state": {"method": "r²SCAN", "program": "dft", "energy_above_hull_meV_per_atom": 0, "band_gap_eV": 0.87, "magnetic_order": "none"}, "notes_on_the_results": {"notes": ["The gap with spin–orbit coupling is HSE06's, less the 0.09 eV that the coupling takes from the gap in r²SCAN on this structure."]}, "run_times": {"this_property": ["HSE06 single point with band energies (5 atoms, 196 k-points, bands at 1 k-point): 19 s on 16 vCPUs (AMD EPYC).", "r²SCAN+SOC single point with band energies (5 atoms, 196 k-points, with a search for the band edges): 15 s on 16 vCPUs (AMD EPYC).", "Together these used 9.1 vCPU-minutes.", "Of these, the runs added for a study of the band edges with spin–orbit coupling used 4.0 vCPU-minutes."]}}